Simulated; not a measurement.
{"formula": "HfZr2Ni2AuZn3", "space_group": "Amm2", "property": "optical response and colour of a metal", "method": {"name": "r²SCAN", "program": "dft", "known_error": "In our tests on 21 metals, its reflectance near 633 nm missed the measured one by 4 percentage points in the median, but by 19 to 28 in copper, TiN and AuAl₂, and in an earlier test by 38 in VN."}, "notes": ["The spectrum is that of independent particles, without local fields or spin–orbit coupling. The free electrons' damping isn't calculated, but taken as 0.1 eV. The transitions between bands are smeared by 0.1 eV, and their lifetimes, which would smooth peaks and dips, are left out.", "A reflectance is a flat surface's at normal incidence, and the colour is that of its mirror reflection in daylight. They and ε are means over polarisations. The film is free-standing and has that mean ε, and the sunlight is AM1.5G. The sphere is far smaller than the wavelength, and a value for a range is a mean over photon energy.", "The lowest plasmon is taken as the first energy at which ε₁ rises through zero with an ε₂ under 2, or under 5 if that zero is sharp. The strongest peak of energy loss can lie far higher. Over 8 eV ε₁ often grazes zero, so the plasmon can be many eV wide, and another zero could have counted. Its energy hasn't been tested against measurement."], "structure": {"cell": {"a": 3.425, "b": 12.126, "c": 7.028}, "sites": [["Hf", "2a", 0, 0, 0], ["Zr", "4d", 0, 0.2048, 0.3867], ["Ni", "4e", 0.5, 0.1656, 0.0902], ["Au", "2a", 0, 0, 0.5921], ["Zn", "2b", 0.5, 0, 0.3121], ["Zn", "4e", 0.5, 0.1388, 0.7308]], "relaxed_in": "r²SCAN", "starting_structure": "a calculated one from the Open Quantum Materials Database"}, "values": {"unscreened_plasma_energy_of_free_electrons_eV": 3.55, "least_unscreened_plasma_energy_over_polarisations_eV": 2.41, "polarisation_of_plasmon_and_onset": "along a", "lowest_plasmon_eV": 14.07, "interband_onset_eV": null, "reflectance_percent": {"450 nm": 56, "550 nm": 60, "633 nm": 59, "650 nm": 57}, "permittivity_at_633_nm": {"ε1": 8.1, "ε2": 35}, "interband_ε2": {"0.5 eV": 80, "0.75 eV": 33, "1 eV": 22, "1.25 eV": 17, "1.5 eV": 22, "2 eV": 34, "3 eV": 14, "5 eV": 7.9}, "colour_CIELAB": {"L*": 82, "a*": -1, "b*": 3, "C*": 3}, "sunlight_absorbed_by_an_opaque_piece_percent": 43, "daylight_through_a_10_nm_film_percent": 16, "width_of_hyperbolic_range_eV": 0.0, "absorption_of_a_small_sphere_in_water_um2_per_um3": {"400 to 700 nm": 13, "700 to 1350 nm": 5.2}, "mean_interband_ε2_from_800_to_2500_nm": 30}, "ground_state": {"method": "r²SCAN", "program": "dft", "energy_above_hull_meV_per_atom": 5, "magnetic_order": "none"}, "notes_on_the_results": {"notes": ["The free electrons' plasma energy is 3.55 eV (5.0 along a, 2.4 along b and 2.6 along c). The plasmon is given for light polarised along a, where the crystal conducts best. That polarisation's ε₁ first rises through zero at 1.30 eV, but with an ε₂ of 18 that is too damped to count as a plasmon. The lowest zero that is sharp, or has little loss, is the plasmon at 14.07 eV.", "Up to 8 eV, the mean ε₂ of the transitions between bands has a local peak of 34 at 2.0 eV. For light polarised along a, the ε₂ of the transitions between bands is already over 1 at 0.3 eV, the lowest energy that is looked at, so no onset is given. A clear window, in which it stays under 1 just above the plasmon, is looked for only where the plasmon lies under 5 eV.", "At 633 nm, depending on the polarisation, it reflects 57% along a, 61% along b and 59% along c, a contrast of 4 points.", "The absorption of a small sphere of it in water has no strong, clear peak between 0.5 and 5 eV, but rises to 59 μm² per μm³ by 5 eV. The sphere's plasmon needs ε₁ near −3.5 and a small ε₂.", "From 0.99 eV to 1.30 eV, ε₁ is negative for one polarisation and positive for another, and that is the widest of several such stretches. But to count as hyperbolic it has to be larger in size than ε₂ in both, and no such range is 0.05 eV wide. Within that stretch it comes nearest at 1.16 eV, where ε is −6.2 + 16i along a, 6.6 + 18i along b and 6.9 + 17i along c."]}, "run_times": {"this_property": ["r²SCAN single point with independent-particle optics (9 atoms, 396 k-points, 99-point k-mesh for the optics, 143 bands, k·p interpolation between the k-points): 1.9 min on 4 vCPUs (AMD EPYC)."]}}